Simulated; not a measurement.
{"formula": "NaCuTiS3", "space_group": "Pnma", "property": "electric field gradients and quadrupole couplings", "method": {"name": "r²SCAN", "program": "dft", "known_error": "In our tests on 74 crystals, 83 quadrupole couplings of various elements lay typically 10% from the measured ones, and within 25% four times in five, though small ones can be far off."}, "notes": ["The gradients are for atoms at rest. Vzz is the tensor's principal value of largest size. A coupling is the size of eQVzz/h, for the isotope's tabulated quadrupole moment Q (Stone, IAEA, INDC(NDS)-0833, 2021). A site's number counts its element's sites in the structure's order.", "The remaining notes are on the crystal's structure and ground state.", "r²SCAN puts Cu's and Ag's filled d levels too high, so such a compound's gap is typically 0.6 to 1.1 eV too narrow, and can close."], "caution": "Some of these results are doubtful; see the notes after them.", "structure": {"cell": {"a": 12.886, "b": 3.572, "c": 9.587}, "sites": [["Na", "4c", 0.234, 0.25, 0.0421], ["Cu", "4c", 0.4885, 0.25, 0.5947], ["Ti", "4c", 0.0116, 0.25, 0.3258], ["S", "4c", 0.0948, 0.25, 0.5653], ["S", "4c", 0.3665, 0.25, 0.761], ["S", "4c", 0.401, 0.25, 0.3728]], "relaxed_in": "r²SCAN", "starting_structure": "a calculated one from the Materials Project"}, "values": {"sites": {"Na": {"Vzz_1e21_V_per_m2": 0.4, "asymmetry": 0.43, "isotope": "23Na", "quadrupole_coupling_size_MHz": 0.993, "highest_NQR_line_MHz": 0.512}, "Cu": {"Vzz_1e21_V_per_m2": 1.62, "asymmetry": 0.43, "Vzz_axis": "at 27° to its shortest bond (to S)", "isotope": "63Cu", "quadrupole_coupling_size_MHz": 8.62, "highest_NQR_line_MHz": 4.44}, "Ti": {"Vzz_1e21_V_per_m2": -2.43, "asymmetry": 0.37, "isotope": "49Ti", "quadrupole_coupling_size_MHz": 14.5, "highest_NQR_line_MHz": 3.07}, "S1": {"Vzz_1e21_V_per_m2": -1.94, "asymmetry": 0.51, "isotope": "33S", "quadrupole_coupling_size_MHz": 3.25, "highest_NQR_line_MHz": 1.7}, "S2": {"Vzz_1e21_V_per_m2": 3.0, "asymmetry": 0.66, "isotope": "33S", "quadrupole_coupling_size_MHz": 5.04, "highest_NQR_line_MHz": 2.7}, "S3": {"Vzz_1e21_V_per_m2": -4.38, "asymmetry": 0.9, "isotope": "33S", "quadrupole_coupling_size_MHz": 7.35, "highest_NQR_line_MHz": 4.14}}}, "ground_state": {"method": "r²SCAN", "program": "dft", "energy_above_hull_meV_per_atom": 0, "magnetic_order": "none"}, "notes_on_the_results": {"notes": ["By Löwdin's projections, Cu's d orbitals hold 9.72 electrons, and dxy + dx²−y² − (dxz + dyz)/2 − dz² is +0.03, with z along the axis of Vzz. These counts move charge from anions to cations, so they compare only between sites with like neighbours, and to about 0.03 electron. A positive imbalance makes Vzz more positive, but uneven p orbitals, which aren't counted, often outweigh it.", "Where the asymmetry is near 1, Vzz's sign and axis say little."]}, "run_times": {"this_property": ["r²SCAN single point with electric field gradients (24 atoms, 96 k-points): 17 s on 16 vCPUs (AMD EPYC).", "r²SCAN single point (24 atoms, 96 k-points): 19 s on 16 vCPUs (AMD EPYC).", "Together these used 9.6 vCPU-minutes."]}}